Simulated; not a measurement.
{"reaction": "[Ta(C₆H₄O₂)₂(OH)(H₂O)₂] ⇌ [Ta(C₆H₄O₂)₂(OH)₂]⁻ + H₂O + H⁺", "what": "Loss of a proton from Ta(V) with 2 × catecholate, at a net charge of 0", "ligand": {"name": "catecholate", "as_a_neutral_molecule": "C₆H₆O₂", "SMILES_without_its_movable_protons,_and_with_its_donors_numbered": "[O-:1]c1ccccc1[O-:2]"}, "about": "An equilibrium in water at 25 °C and infinite dilution, of the sort that decides what wet etches, cleans and polishes dissolve and keep in solution. A complex here has one central atom, and is given in its lowest form found, with whatever number of bound waters that has. Ions and ligands are crossed to fill series, so many of these species would really precipitate, polymerise or react further, or form too slowly to be seen, and none of that is considered.", "series": ["Loss of a proton from M(V) with 2 × catecholate, at a net charge of 0", "Loss of a proton from Ta(V) with 2 × L, at a net charge of 0", "Loss of a proton from Ta(V) with n × catecholate, at a net charge of 0", "Loss of a proton from Ta(V) with 2 × catecholate, at a net charge of q"], "method": {"solvent": "There are two models of the water, both inside a continuum. The fuller one gives each solute 12 explicit outer waters, beyond any that are bound to its centre. The other has no outer waters. The continuum has no hydrogen bonds, and hydrates small or highly charged ions too weakly, so without outer waters a reaction that neutralises charge is often too favourable by many powers of ten.", "structures": "The learned potential OrbMol-v2, with a cheap continuum and corrections from DFT, searched the number of bound waters, the donors, the protons' places, the shape and the conformation. The lowest forms were then relaxed in B3LYP-D4 by PySCF, in C-PCM water with SMD's radii, with def2-SVP on H to F, def2-TZVP on heavier atoms (less the main groups' f functions), and diffuse functions on N, chalcogens and halogens. They were ranked by their free energy in ωB97M-V, the main method, less 8 kJ/mol for each bound water, which is our estimate of its gain from outer waters. The lowest was given outer waters, as were any close second and any likely form with one or two more bound waters, which may last only among outer ones. The lowest of those was then taken, by that method and the potential's vibrations, or by DFT's own where those were in doubt. It's used in every method. The model with no outer waters uses the form from which that cluster was begun, which needn't be its own lowest. Except under its clusters, a species is described below as it is with no outer waters.", "outer_waters": "The learned potential searched about 250 arrangements of the outer waters on that form, and B3LYP-D4 relaxed the whole of the likeliest cluster in which the solute keeps its protons and ligands. Its vibrations are from one-sided differences of DFT's forces, less the potential's estimate of their anharmonic error. A solute X has the chemical potential of X(H₂O)₁₂, less that of (H₂O)₁₂ at a twelfth of the liquid's concentration. One minimum so stands for the liquid's many arrangements. Bound waters may come off as it relaxes, which leaves more than 12 outer ones, and those further ones are subtracted at water's own chemical potential. The solute's conformation isn't searched again among the waters, so it may keep an inner hydrogen bond that they would really open. A free ligand, or an ion with only water's ligands, usually has the mean of two or three independent searches. Any CCSD(T) value with outer waters is ωB97M-V's, plus what CCSD(T) changes in the reaction without them, in which each proton is for this counted as H₃O⁺ less H₂O. There is none if a species has another form among the waters.", "free_energies": "All methods share the terms for nuclear motion: a rigid rotor with B3LYP-D4's unscaled harmonic vibrations, from differences of its forces, with Grimme's free-rotor entropy for modes under about 100 cm⁻¹. Small imaginary wavenumbers, which waters' nearly free turns often give, count as real. The terms include the spin's multiplicity and the symmetry number, which for a complex and its clusters is that of its donors on the nearest ideal polyhedron, halved if it's chiral and its ligand isn't. A linear complex has the whole molecule's, if that is larger. Other forms, conformers and orbital degeneracy aren't counted. Solutes are at 1 mol/L, and water is the pure liquid.", "stand_ins": "So it searched again, with a closed-shell element standing in for the centre, for the outer waters of [Ta(C₆H₄O₂)₂(OH)(H₂O)₂], and for the forms and outer waters of [Ta(C₆H₄O₂)₂(OH)₂]⁻. DFT relaxed both results with the real element, and the second was taken if it was clearly lower or a new form.", "further_searches": "DFT also relaxed a form of [Ta(C₆H₄O₂)₂(OH)(H₂O)₂] that was taken from a like ion or from a second search, and compared it with outer waters.", "energies": "Final energies are single points by PySCF, in the def2-TZVPD basis with density fitting, in SMD's continuum of water at 25 °C, with SMD18's radii for Br and I and at least 2 Å for each metal. Elements past Kr have def2's scalar-relativistic core potentials, and there is no other relativity, no spin–orbit coupling and no counterpoise correction. The second continuum is C-PCM, with 1.2 times the van der Waals radii (1.32 Å for H, and at least 2.4 Å for metals) and no surface tensions. The values in a vacuum are on the same structures. There most ions with two or more negative charges don't bind their last electrons, which only the basis holds in.", "water": "With outer waters, a water molecule's chemical potential is the step from (H₂O)₁₂ to (H₂O)₁₃, by the means of about 16 searches of each. Without them, it's that of one molecule in the continuum, at 55.34 mol/L.", "protons": "With outer waters, the proton's chemical potential is calculated, as the step from (H₂O)₁₂ to H⁺(H₂O)₁₂. Without them it isn't calculated: its hydration free energy is −1112.5 kJ/mol, which Tissandier and colleagues derived from measurements (as given by Kelly, Cramer and Truhlar, J. Phys. Chem. B 111, 408).", "properties": "Charges, spins and Wiberg's bond orders are of ωB97M-V's orbitals in SMD, in intrinsic atomic orbitals that are built on the free atoms' Hartree–Fock orbitals. The frontier levels are that calculation's too, where the lowest empty one is often a diffuse state, and the dipole is about the centre of mass.", "tests": "Of 464 species that were searched again with twice the starts, 13 came out over 14 kJ/mol lower with outer waters, which is 2.5 powers of ten in a constant, and 13 as much higher. The largest fall was 25 kJ/mol. Of 925 searches of outer waters on ions that had several, 1 ended over 25 kJ/mol above their middle one, or the lower of two. Such a stray is left out, but wouldn't be noticed in a complex with a ligand, which nearly always has only one. In 189 reactions with no outer waters, ωB97M-V/def2-QZVPPD was 2.9 kJ/mol from the main method on average (4.2% of their free energies' mean size). In 189 reactions with no outer waters, ωB97M-V by Psi4 was 0.9 kJ/mol from the main method on average (1.3% of their free energies' mean size).", "runs": "The runs below include those on rival forms, whose warnings needn't apply to the forms that are used."}, "results": [{"model": "with 12 outer waters", "equation": "[Ta(C₆H₄O₂)₂(OH)(H₂O)₂] ⇌ [Ta(C₆H₄O₂)₂(OH)₂]⁻ + H₂O + H⁺", "known_error": "Against 183 pKa values of complexes and oxoacids that were measured, or follow from measured constants, ωB97M-V's values with 12 outer waters were 1.6 powers of ten off on average (26% of their mean size), with a mean error of −0.3. The other methods' average misses were: PBE0-D3(BJ) 2.2, r²SCAN-D4 2.6, CCSD(T) 2.1 (on 81). Between like-charged cases that differ only in the ion or the ligand, the 1548 changes were off by 55% of their measured mean size, and 90% of the 1221 of a power of ten or more had the right sign. Within one oxidation state, the 563 changes were off by 80% of their measured mean size, and 85% of the 362 of a power of ten or more had the right sign. The check of ωB97M-V, whose marks were 2 powers of ten, 50% and 85%, was missed. For the 50 with this case's charges, the mean error was −1.0, with a standard deviation of 2.2. Too few have this ion or this ligand to give an error for those.", "scatter": "Independent searches of one solute's outer waters scatter by about 6 kJ/mol, which here is a standard deviation of about 1.4 in the value.", "pKa": {"ωB97M-V": 1.8, "PBE0-D3(BJ)": -1.2, "r²SCAN-D4": -0.3}, "agreement": "The 3 methods differ in sign, and span 3.0, or 167% of ωB97M-V's value. They share the structures and the model of the water, whose errors aren't in that spread."}, {"model": "with no outer waters", "equation": "[Ta(C₆H₄O₂)₂(OH)(H₂O)₂] ⇌ [Ta(C₆H₄O₂)₂(OH)₂]⁻ + H₂O + H⁺", "known_error": "Against 184 pKa values of complexes and oxoacids that were measured, or follow from measured constants, ωB97M-V's values with no outer waters were 3.7 powers of ten off on average (61% of their mean size), with a mean error of −1.6. The other methods' average misses were: PBE0-D3(BJ) 3.7, r²SCAN-D4 3.6, LC-ωPBE-D3(BJ) 3.8, CCSD(T) 4.3 (on 98). Between like-charged cases that differ only in the ion or the ligand, the 1583 changes were off by 91% of their measured mean size, and 87% of the 1256 of a power of ten or more had the right sign. Within one oxidation state, the 564 changes were off by 118% of their measured mean size, and 85% of the 363 of a power of ten or more had the right sign. The check of ωB97M-V, whose marks were 2 powers of ten, 50% and 85%, was missed. For the 51 with this case's charges, the mean error was −1.4, with a standard deviation of 3.9. Too few have this ion or this ligand to give an error for those.", "pKa": {"ωB97M-V": -4.7, "PBE0-D3(BJ)": -3.0, "r²SCAN-D4": -3.3, "LC-ωPBE-D3(BJ)": -2.9}, "agreement": "The 4 methods agree in sign, and span 1.8, or 38% of ωB97M-V's value. They share the structures and the model of the water, whose errors aren't in that spread.", "in_another_continuum": {"ωB97M-V in C-PCM": -6.5}}], "free_energy's_parts_kJ_per_mol": {"ωB97M-V energy in a vacuum": 1270.2, "ωB97M-V SMD solvation": -97.4, "the protons' cited hydration": -1112.5, "B3LYP-D4 nuclear motion, with spin and symmetry": -87.2, "total with no outer waters": -27.0, "ωB97M-V change to the model with outer waters": 37.3, "total with 12 outer waters": 10.4}, "species": [{"species": "[Ta(C₆H₄O₂)₂(OH)(H₂O)₂]", "spin": "singlet", "coordination_number": 7, "shape": "pentagonal bipyramidal", "opposite_each_other": ["H₂O and OH"], "bonds_to_the_centre": [{"donor": "phenolic O of C₆H₄O₂", "B3LYP-D4_lengths_Å": [2.033, 2.035, 2.061, 2.061], "ωB97M-V_bond_orders": [0.7, 0.7, 0.66, 0.66]}, {"donor": "OH", "B3LYP-D4_lengths_Å": [1.926], "ωB97M-V_bond_orders": [0.95]}, {"donor": "H₂O", "B3LYP-D4_lengths_Å": [2.238, 2.239], "ωB97M-V_bond_orders": [0.36, 0.32]}], "ωB97M-V_charges_e": {"Ta": 1.98, "C₆H₄O₂, on average": -1.02, "H₂O, on average": 0.21, "OH": -0.36}, "most_positive_proton": {"on": "O", "ωB97M-V_charge_e": 0.449, "B3LYP-D4_bond_length_Å": 0.972}, "ωB97M-V_levels_eV": {"highest filled": -7.909, "lowest empty": 0.672}, "ωB97M-V_dipole_D": 12.1, "ωB97M-V_SMD_solvation_energy_kJ_per_mol": -156.1, "B3LYP-D4_zero_point_energy_kJ_per_mol": 623.1, "symmetry_number": 1, "searched": {"relaxations by the learned potential": 264, "constitutions ranked by DFT": 32, "forms that DFT began to relax": 9}, "other_forms": [{"form": "[Ta(C₆H₄O₂)₂(OH)(H₂O)]", "spin": "singlet", "shape": "octahedral", "donors": {"phenolic O of C₆H₄O₂": 4, "OH": 1, "H₂O": 1}, "free_energy_above_it_with_no_outer_waters_kJ_per_mol": {"ωB97M-V": -4.5, "PBE0-D3(BJ)": -8.6, "r²SCAN-D4": -3.2, "LC-ωPBE-D3(BJ)": -8.5}}, {"form": "[Ta(C₆H₄O₂)(C₆H₅O₂)(OH)₂(H₂O)₂]", "spin": "singlet", "shape": "pentagonal bipyramidal", "donors": {"phenolic O of C₆H₄O₂": 2, "phenolic O of C₆H₅O₂": 1, "OH": 2, "H₂O": 2}, "the_ligands'_movable_protons_are_on": {"phenolic O": 1}, "free_energy_above_it_with_no_outer_waters_kJ_per_mol": {"ωB97M-V": 14.6, "PBE0-D3(BJ)": 16.8, "r²SCAN-D4": 14.6, "LC-ωPBE-D3(BJ)": 16.8}}, {"form": "[Ta(C₆H₄O₂)(C₆H₅O₂)(OH)₂(H₂O)]", "spin": "singlet", "shape": "octahedral", "donors": {"phenolic O of C₆H₄O₂": 2, "phenolic O of C₆H₅O₂": 1, "OH": 2, "H₂O": 1}, "the_ligands'_movable_protons_are_on": {"phenolic O": 1}, "free_energy_above_it_with_no_outer_waters_kJ_per_mol": {"ωB97M-V": -3.5, "PBE0-D3(BJ)": -7.4, "r²SCAN-D4": -1.4, "LC-ωPBE-D3(BJ)": -6.8}}], "B3LYP-D4_harmonic_wavenumbers_cm⁻¹": "25 29 75 77 85 136 139 154 176 186 203 206 229 232 237 248 284 290 297 301 314 332 351 358 373 421 463 465 522 547 572 578 579 582 591 596 616 618 630 650 670 671 760 760 767 768 833 853 878 878 885 890 953 954 996 996 1030 1031 1106 1107 1144 1145 1223 1226 1282 1286 1292 1299 1383 1384 1483 1484 1507 1511 1513 1567 1634 1634 1639 1640 3176 3176 3185 3186 3193 3193 3199 3199 3718 3727 3779 3806 3807", "B3LYP-D4_atoms_Å": "Ta 0.000 0.000 0.000; O 0.330 0.875 1.805; C 1.589 1.182 2.180; C 1.962 1.726 3.408; C 3.322 1.998 3.633; C 4.278 1.733 2.644; C 3.900 1.187 1.406; C 2.551 0.911 1.187; O 2.023 0.383 0.066; H 1.206 1.930 4.170; H 3.633 2.421 4.591; H 5.331 1.951 2.835; H 4.637 0.976 0.628; O -1.382 -0.554 -1.426; C -2.692 -0.371 -1.176; C -3.743 -0.696 -2.032; C -5.056 -0.434 -1.607; C -5.303 0.144 -0.355; C -4.242 0.474 0.504; C -2.940 0.210 0.082; O -1.818 0.470 0.786; H -3.539 -1.145 -3.007; H -5.893 -0.685 -2.264; H -6.331 0.341 -0.040; H -4.421 0.926 1.483; O -0.062 2.014 -0.976; O 1.006 -0.613 -1.903; O 0.150 -1.811 0.638; H 0.462 -0.554 -2.707; H 0.899 -2.084 1.193; H 0.763 2.404 -1.311; H 1.866 -0.193 -2.074; H -0.750 2.188 -1.640", "forms_compared_with_outer_waters": {"about": "Each is from its own search, and as DFT left it. Their free energies are by ωB97M-V and the learned potential's vibrations, and are unsure by about 10 kJ/mol. ", "forms": [{"form": "[Ta(C₆H₄O₂)₂(OH)(H₂O)₂]", "spin": "singlet", "shape": "pentagonal bipyramidal", "donors": {"phenolic O of C₆H₄O₂": 4, "H₂O": 2, "OH": 1}, "free_energy_kJ_per_mol": 0}, {"form": "[Ta(C₆H₄O₂)₂(OH)(H₂O)]", "spin": "singlet", "shape": "octahedral", "donors": {"phenolic O of C₆H₄O₂": 4, "OH": 1, "H₂O": 1}, "free_energy_kJ_per_mol": 6}, {"form": "[Ta(C₆H₄O₂)(C₆H₅O₂)(OH)₂(H₂O)]", "spin": "singlet", "shape": "octahedral", "donors": {"phenolic O of C₆H₄O₂": 2, "phenolic O of C₆H₅O₂": 1, "OH": 2, "H₂O": 1}, "the_ligands'_movable_protons_are_on": {"phenolic O": 1}, "free_energy_kJ_per_mol": 7}, {"form": "[Ta(C₆H₄O₂)(C₆H₅O₂)(OH)₂(H₂O)₂]", "spin": "singlet", "shape": "pentagonal bipyramidal", "donors": {"phenolic O of C₆H₄O₂": 2, "phenolic O of C₆H₅O₂": 1, "OH": 2, "H₂O": 2}, "the_ligands'_movable_protons_are_on": {"phenolic O": 1}, "free_energy_kJ_per_mol": 30}]}, "its_clusters_with_outer_waters": [{"hydrogen_bonds_given_to_the_outer_waters": 5, "hydrogen_bonds_taken_from_them": 4, "ωB97M-V_charge_on_them_e": 0.24, "B3LYP-D4_bonds_to_the_centre_Å": {"phenolic O of C₆H₄O₂": [2.036, 2.062, 2.079, 2.089], "OH": [1.934], "H₂O": [2.169, 2.175]}, "ωB97M-V_chemical_potential_less_that_with_no_outer_waters_kJ_per_mol": -37.6}], "the_first_cluster's_B3LYP-D4_atoms_Å": "Ta 0.000 0.000 0.000; O 0.192 0.837 1.846; C 1.404 1.172 2.325; C 1.652 1.790 3.550; C 2.982 2.088 3.890; C 4.033 1.772 3.020; C 3.781 1.149 1.786; C 2.460 0.851 1.452; O 2.049 0.254 0.319; H 0.824 2.033 4.219; H 3.196 2.573 4.846; H 5.061 2.013 3.299; H 4.591 0.898 1.097; O -1.336 -0.538 -1.500; C -2.643 -0.243 -1.363; C -3.640 -0.494 -2.305; C -4.957 -0.106 -2.005; C -5.259 0.521 -0.791; C -4.252 0.777 0.155; C -2.946 0.390 -0.145; O -1.870 0.580 0.646; H -3.393 -0.984 -3.250; H -5.751 -0.297 -2.731; H -6.288 0.817 -0.572; H -4.474 1.268 1.105; O 0.119 1.987 -0.862; O 1.143 -0.565 -1.762; O 0.003 -1.817 0.661; H 0.677 -0.815 -2.595; H 0.654 -2.062 1.373; H 1.015 2.423 -0.964; H 1.973 -0.054 -2.011; H -0.416 2.174 -1.690; O -0.347 -1.421 -3.897; H -0.019 -2.355 -3.830; H -0.974 -1.293 -3.153; O -2.027 3.063 1.903; H -1.919 2.172 1.500; H -1.177 3.229 2.336; O 1.987 -2.449 2.413; H 2.144 -1.669 2.968; H 2.659 -2.381 1.696; O 0.310 1.073 -4.835; H 1.222 1.250 -4.557; H 0.149 0.134 -4.582; O 3.443 -2.086 0.069; H 3.034 -1.188 0.011; H 4.397 -1.955 -0.035; O -1.215 2.453 -3.086; H -2.108 2.074 -3.074; H -0.704 1.939 -3.770; O 2.489 3.108 -1.179; H 2.366 3.983 -1.641; H 2.946 3.292 -0.344; O 0.643 -3.924 -3.521; H 0.966 -3.866 -2.583; H 1.435 -4.098 -4.051; O 3.264 0.826 -2.471; H 3.302 0.977 -3.428; H 3.068 1.708 -2.072; O 1.999 5.362 -2.546; H 2.091 6.173 -2.023; H 1.037 5.314 -2.784; O -0.649 5.143 -3.184; H -0.914 4.192 -3.201; H -0.853 5.479 -4.070; O 1.379 -3.747 -0.903; H 2.228 -3.294 -0.717; H 0.730 -3.159 -0.462"}, {"species": "[Ta(C₆H₄O₂)₂(OH)₂]⁻", "spin": "singlet", "coordination_number": 6, "shape": "distorted octahedral", "opposite_each_other": ["OH and phenolic O of C₆H₄O₂", "OH and phenolic O of C₆H₄O₂", "phenolic O of C₆H₄O₂ and phenolic O of C₆H₄O₂"], "bonds_to_the_centre": [{"donor": "phenolic O of C₆H₄O₂", "B3LYP-D4_lengths_Å": [2.04, 2.041, 2.044, 2.046], "ωB97M-V_bond_orders": [0.66, 0.66, 0.64, 0.64]}, {"donor": "OH", "B3LYP-D4_lengths_Å": [1.946, 1.948], "ωB97M-V_bond_orders": [0.88, 0.88]}], "ωB97M-V_charges_e": {"Ta": 1.97, "C₆H₄O₂, on average": -1.08, "OH, on average": -0.4}, "most_positive_proton": {"on": "O", "ωB97M-V_charge_e": 0.414, "B3LYP-D4_bond_length_Å": 0.968}, "ωB97M-V_levels_eV": {"highest filled": -7.738, "lowest empty": 0.827}, "ωB97M-V_dipole_D": 0.69, "ωB97M-V_SMD_solvation_energy_kJ_per_mol": -222.7, "B3LYP-D4_zero_point_energy_kJ_per_mol": 522.3, "symmetry_number": 1.0, "searched": {"relaxations by the learned potential": 528, "constitutions ranked by DFT": 52, "forms that DFT began to relax": 18}, "other_forms": [{"form": "[Ta(C₆H₄O₂)(C₆H₅O₂)(OH)₃]⁻", "spin": "singlet", "shape": "octahedral", "donors": {"phenolic O of C₆H₅O₂": 1, "phenolic O of C₆H₄O₂": 2, "OH": 3}, "the_ligands'_movable_protons_are_on": {"phenolic O": 1}, "free_energy_above_it_with_no_outer_waters_kJ_per_mol": {"ωB97M-V": 25.7, "PBE0-D3(BJ)": 26.6, "r²SCAN-D4": 25.8, "LC-ωPBE-D3(BJ)": 26.6}}, {"form": "[Ta(C₆H₄O₂)₂(OH)₂(H₂O)]⁻", "spin": "singlet", "shape": "pentagonal bipyramidal", "donors": {"phenolic O of C₆H₄O₂": 4, "OH": 2, "H₂O": 1}, "free_energy_above_it_with_no_outer_waters_kJ_per_mol": {"ωB97M-V": 26.5, "PBE0-D3(BJ)": 34.1, "r²SCAN-D4": 27.7, "LC-ωPBE-D3(BJ)": 32.1}}], "B3LYP-D4_harmonic_wavenumbers_cm⁻¹": "76i 25 39 67 108 114 154 184 197 207 230 233 237 250 263 270 287 340 357 456 463 465 478 526 542 571 577 581 582 605 608 610 615 637 678 760 760 764 765 828 839 877 877 878 881 952 952 994 994 1033 1033 1106 1106 1144 1145 1217 1221 1278 1282 1284 1290 1379 1380 1481 1482 1508 1511 1632 1633 1634 1635 3174 3174 3183 3183 3191 3191 3198 3198 3825 3827", "B3LYP-D4_atoms_Å": "Ta 0.000 0.000 0.000; O -1.914 0.123 -0.707; C -2.394 1.333 -1.053; C -3.687 1.600 -1.500; C -4.032 2.924 -1.823; C -3.096 3.957 -1.699; C -1.791 3.689 -1.249; C -1.447 2.377 -0.930; O -0.235 1.967 -0.495; H -4.411 0.787 -1.593; H -5.043 3.145 -2.173; H -3.377 4.982 -1.953; H -1.051 4.486 -1.148; O -0.739 0.322 1.880; C -1.109 -0.743 2.615; C -1.676 -0.700 3.888; C -2.006 -1.909 4.524; C -1.771 -3.135 3.894; C -1.199 -3.182 2.611; C -0.871 -1.984 1.978; O -0.312 -1.870 0.753; H -1.856 0.263 4.372; H -2.451 -1.886 5.522; H -2.033 -4.068 4.400; H -1.011 -4.133 2.107; O 1.799 0.539 0.510; O 0.623 -0.939 -1.589; H 0.314 -1.792 -1.926; H 2.092 1.415 0.798", "its_clusters_with_outer_waters": [{"hydrogen_bonds_given_to_the_outer_waters": 2, "hydrogen_bonds_taken_from_them": 7, "ωB97M-V_charge_on_them_e": -0.24, "B3LYP-D4_bonds_to_the_centre_Å": {"phenolic O of C₆H₄O₂": [2.029, 2.037, 2.065, 2.078], "OH": [1.92, 1.937]}, "ωB97M-V_chemical_potential_less_that_with_no_outer_waters_kJ_per_mol": -16.3}], "the_first_cluster's_B3LYP-D4_atoms_Å": "Ta 0.000 0.000 0.000; O -1.910 -0.152 -0.804; C -2.486 0.980 -1.257; C -3.788 1.095 -1.741; C -4.243 2.353 -2.169; C -3.409 3.474 -2.111; C -2.095 3.362 -1.624; C -1.644 2.113 -1.205; O -0.407 1.856 -0.710; H -4.435 0.215 -1.778; H -5.263 2.453 -2.549; H -3.777 4.447 -2.444; H -1.432 4.228 -1.571; O -0.955 0.437 1.778; C -1.344 -0.591 2.558; C -2.062 -0.486 3.748; C -2.390 -1.660 4.445; C -2.005 -2.914 3.957; C -1.282 -3.022 2.757; C -0.956 -1.858 2.067; O -0.260 -1.807 0.904; H -2.358 0.497 4.120; H -2.953 -1.590 5.378; H -2.269 -3.819 4.509; H -0.977 -3.994 2.363; O 1.660 0.696 0.714; O 0.782 -0.951 -1.473; H 0.492 -1.823 -1.871; H 1.742 1.289 1.521; O 0.598 4.359 1.844; H -0.297 3.943 1.841; H 0.938 4.249 0.925; O 3.446 -0.716 -2.191; H 2.479 -0.769 -2.013; H 3.694 0.147 -1.795; O 1.280 -3.891 0.046; H 0.721 -3.182 0.450; H 1.214 -4.652 0.642; O 3.851 -2.800 -0.349; H 2.958 -3.200 -0.254; H 3.754 -2.108 -1.044; O 1.955 2.241 2.833; H 1.463 3.064 2.563; H 1.457 1.881 3.582; O -1.850 3.031 2.013; H -2.359 3.183 1.202; H -1.568 2.086 1.953; O -0.063 -3.329 -2.335; H 0.363 -3.774 -1.570; H -1.004 -3.203 -2.062; O -2.639 -2.675 -1.534; H -2.446 -1.749 -1.246; H -2.894 -3.140 -0.723; O 3.670 1.783 -0.800; H 4.438 1.655 -0.197; H 2.926 1.377 -0.295; O 5.586 1.015 1.102; H 4.998 0.253 1.344; H 6.380 0.610 0.722; O 1.533 3.818 -0.747; H 0.847 3.114 -0.814; H 2.377 3.326 -0.745; O 3.753 -0.948 1.693; H 3.850 -1.663 1.018; H 2.971 -0.445 1.380"}], "run_times": ["a search by a learned potential (OrbMol-v2, with a cheap continuum), with single points and forces by B3LYP-D4 in C-PCM water in PySCF, 2 runs (38 to 39 atoms): 1,308 to 2,118 s each on 16 vCPUs (AMD EPYC, Intel Xeon).", "relaxation of the likeliest forms by B3LYP-D4 in C-PCM water, in PySCF, 4 runs (32 to 36 atoms): 273 to 1,479 s each on 16 vCPUs (AMD EPYC, Intel Xeon).", "a search by a learned potential (OrbMol-v2, with a cheap continuum), with single points by B3LYP-D4 in C-PCM water in PySCF (3 atoms): 18 s on 8 vCPUs (AMD EPYC).", "relaxation of the likeliest forms by B3LYP-D4 in C-PCM water, in PySCF (3 atoms): 17 s on 4 vCPUs (AMD EPYC).", "vibrations by B3LYP-D4 in C-PCM water, in PySCF (3 atoms): 5 s on 4 vCPUs (AMD EPYC).", "def2-TZVPD single points in PySCF, in four functionals in SMD water, and in ωB97M-V also in C-PCM and a vacuum (3 atoms): 11 s on 4 vCPUs (AMD EPYC).", "def2-TZVPD single points in PySCF, in four functionals in SMD water, and in ωB97M-V also in C-PCM and a vacuum, 6 runs (32 to 36 atoms): 994 to 1,422 s each on 16 vCPUs (AMD EPYC, Intel Xeon).", "def2-TZVPD single points in PySCF, in four functionals in SMD water, and in ωB97M-V also in C-PCM and a vacuum, 3 runs (29 to 30 atoms): 1,267 to 1,742 s each on 8 vCPUs (AMD EPYC).", "vibrations by B3LYP-D4 in C-PCM water, in PySCF, 2 runs (29 to 30 atoms): 1,510 to 1,959 s each on 16 vCPUs (AMD EPYC, Intel Xeon).", "vibrations by B3LYP-D4 in C-PCM water, in PySCF, 5 runs (32 to 36 atoms): 1,216 to 2,034 s each on 32 vCPUs (AMD EPYC, Intel Xeon).", "a search of outer waters by a learned potential (OrbMol-v2, with a cheap continuum), 5 runs (65 to 72 atoms): 1,306 to 2,409 s each on 32 vCPUs (AMD EPYC, Intel Xeon).", "relaxation with outer waters by B3LYP-D4 in C-PCM water, in PySCF, 10 runs (65 to 72 atoms): 979 to 3,098 s each on 32 vCPUs (AMD EPYC, Intel Xeon).", "a search of outer waters by a learned potential (OrbMol-v2, with a cheap continuum), with a closed-shell stand-in for the centre, 5 runs (65 to 72 atoms): 1,900 to 3,060 s each on 32 vCPUs (AMD EPYC).", "def2-TZVPD single points in PySCF, in three functionals in SMD water, 5 runs (65 to 72 atoms): 1,488 to 2,676 s each on 60 vCPUs (Intel Xeon).", "vibrations with outer waters by B3LYP-D4 in C-PCM water, in PySCF, 9 runs (65 to 69 atoms): 2,361 to 4,357 s each on 32 vCPUs (AMD EPYC, Intel Xeon).", "a search by a learned potential (OrbMol-v2, with a cheap continuum and a closed-shell stand-in for the centre), with single points and forces by B3LYP-D4 in C-PCM water in PySCF (38 atoms): 1,197 s on 16 vCPUs (AMD EPYC).", "a search for forms with more bound waters by a learned potential (OrbMol-v2, with a cheap continuum), with single points by B3LYP-D4 in C-PCM water in PySCF (32 atoms): 162 s on 8 vCPUs (AMD EPYC)."]}